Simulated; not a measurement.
{"formula": "Cs2CdFe(CN)6", "space_group": "Fm-3m", "property": "electric field gradients and quadrupole couplings", "method": {"name": "r²SCAN", "program": "dft", "known_error": "In our tests on 74 crystals, 83 quadrupole couplings of various elements lay typically 10% from the measured ones, and within 25% four times in five, though small ones can be far off."}, "notes": ["The gradients are for atoms at rest. Vzz is the tensor's principal value of largest size. A coupling is the size of eQVzz/h, for the isotope's tabulated quadrupole moment Q (Stone, IAEA, INDC(NDS)-0833, 2021).", "The remaining notes are on the crystal's structure and ground state.", "The gap in r²SCAN is typically 20 to 30% too narrow, by our tests."], "structure": {"cell": {"a": 10.711}, "sites": [["Cs", "8c", 0.25, 0.25, 0.25], ["Cd", "4a", 0, 0, 0], ["Fe", "4b", 0.5, 0.5, 0.5], ["C", "24e", 0.325, 0, 0], ["N", "24e", 0.216, 0, 0]], "relaxed_in": "r²SCAN", "starting_structure": "a calculated one from the Materials Project"}, "values": {"sites": {"Cs": {"Vzz_1e21_V_per_m2": 0.0}, "Cd": {"Vzz_1e21_V_per_m2": 0.0}, "Fe": {"Vzz_1e21_V_per_m2": 0.0}, "C": {"Vzz_1e21_V_per_m2": -6.26, "asymmetry": 0.0}, "N": {"Vzz_1e21_V_per_m2": -5.53, "asymmetry": 0.0, "Vzz_axis": "along ⟨100⟩ (towards a neighbouring C)", "isotope": "14N", "quadrupole_coupling_size_MHz": 2.74, "highest_NQR_line_MHz": 2.05}}}, "ground_state": {"method": "r²SCAN", "program": "dft", "energy_above_hull_meV_per_atom": 12, "magnetic_order": "none"}, "notes_on_the_results": {"notes": ["Among the atoms of N, Vzz lies along 3 different directions.", "By Löwdin's projections, N's p orbital along the axis of Vzz holds 1.49 electrons, and the two across it 1.24 each on average. These counts move charge from anions to cations, so they compare only between sites with like neighbours, and to about 0.03 electron. In our tests such counts followed large changes of a gradient, but not always those of about 10%."]}, "run_times": {"this_property": ["r²SCAN single point with electric field gradients (16 atoms, 5×5×5 k-mesh): 8 s on 4 vCPUs (AMD EPYC).", "r²SCAN single point (16 atoms, 5×5×5 k-mesh): 11 s on 4 vCPUs (AMD EPYC).", "Together these used 76 vCPU-seconds."]}}